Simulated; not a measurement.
{"material": "amorphous Ge₃₉Se₄₀Te₂₁", "family": "infrared chalcogenide glasses", "design": {"base": "Te", "second": "Ge", "second_percent": 39, "third": "Se", "third_percent": 40, "fourth": null, "fourth_percent": 0}, "nominal_atomic_percent": {"Ge": 39.0, "Se": 40.0, "Te": 21.0}, "method": "One cell of this glass, which learned potentials quenched from the melt and DFT then relaxed. One cell's values scatter about the glass's. The melts were cooled under a load, which was chosen to bring six trial glasses near their measured densities. So fast a quench leaves more disorder than a real glass has, and the composition may really crystallise or unmix. VASP then calculated the cells in r²SCAN+rVV10 at one k-point, without spin. A cell counts as relaxed if no force is over 0.15 eV/Å. A learned potential proposes how the ions follow a strain or a field, and directions in which it slides are pinned. That can leave one cell's modulus a fifth too high. The moduli are Voigt's averages, an upper bound. Neighbours are counted within 0.4 Å of the sum of their covalent radii but not across four-membered rings, and their means are over the atoms. The mean bond length averages each kind of bond's median. The formation energy is from the elements' crystals and molecules, whose runs had their own cutoff and k-meshes, with no correction. The electrons' responses are plain r²SCAN's. The spectrum is of independent electrons on a finer mesh, with the empty bands raised by HSE06's shift. Tauc's line is fitted where α is 100,000 to 400,000 per cm. The index is at 1550 nm, from that spectrum alone. The index leaves out the defects' absorption, below the Tauc gap or under 0.25 eV in r²SCAN. A nearly gapless cell's index can be a fifth from the others'.", "check_against_measurements": {"summary": "Against measurements on chalcogenide films and glasses, this method's mean error, and its root-mean-square error in a change, were: density 3% low and 4% (32 cases, and 1 with no value); Young's modulus 14% low and 20% (32 cases); index 7% high and 11% (18 cases); dielectric constant κ 4% high and 24% (8 cases, and 2 with no value); Tauc gap 22% low and 29% (27 cases). Over amorphous materials of all sorts, they were 1% high and 2% for 50 bond lengths, and 1% high and 13% for 53 coordination numbers. Between like materials the Tauc gap did no better than predicting no change. There were too few cases to judge dielectric constant κ. No formation energy or thermal conductivity was compared.", "properties": {"density": {"bar": "met", "least_change_taken_as_resolved": "10%"}, "Young's modulus": {"bar": "missed, with an error in a change of 20%, against a bar of 13% and 44% for predicting no change", "least_change_taken_as_resolved": "22%"}, "refractive index": {"bar": "missed, with an error in a change of 11%, against a bar of 3.5% and 22% for predicting no change", "least_change_taken_as_resolved": "13%"}, "mean bond length": {"bar": "missed, with an error in a change of 2.7% among films, against a bar of 2% and 22% for predicting no change", "least_change_taken_as_resolved": "4%"}, "mean coordination number": {"bar": "missed, with an error in a change of 13% (15% among films), against a bar of 10% and 69% for predicting no change", "least_change_taken_as_resolved": "17%"}}, "failed": {"Tauc gap, between like materials": "an error in a change of 29%, against a bar of 9% and 24% for predicting no change"}}, "atoms_in_the_cell": {"Ge": 39, "Se": 40, "Te": 21}, "density_g_per_cm3": 4.7, "youngs_modulus_gpa": 19.815, "mean_coordination": 2.8, "mean_bond_length_angstrom": 2.48, "formation_energy_ev_per_atom": -0.096, "static_dielectric_constant": 14.084, "refractive_index": 3.194, "tauc_gap_ev": 0.867, "bulk_modulus_gpa": 16.101, "shear_modulus_gpa": 7.651, "electronic_dielectric_constant": 9.055, "hse06_gap_between_levels_at_gamma_ev": 0.681, "failures": [], "structure_from_the_learned_potential": {"cubic_cell_side_angstrom": 14.484, "positions_angstrom": {"Ge": [[12.455, 12.734, 11.259], [9.55, 6.64, 11.09], [0.982, 3.191, 9.796], [5.088, 7.186, 9.402], [7.45, 7.992, 8.877], [10.251, 9.602, 8.366], [3.431, 4.49, 12.214], [1.567, 4.536, 0.915], [2.392, 7.627, 13.469], [1.182, 12.213, 5.759], [6.07, 1.319, 12.29], [10.524, 0.009, 13.736], [11.574, 8.617, 2.601], [4.059, 11.19, 8.557], [0.213, 11.397, 9.242], [8.684, 1.329, 5.932], [9.1, 10.004, 0.602], [7.595, 12.648, 7.143], [0.859, 14.357, 4.542], [3.992, 12.826, 14.069], [11.584, 0.718, 3.776], [4.766, 6.725, 1.579], [4.259, 3.337, 8.638], [11.585, 1.674, 10.776], [8.282, 6.547, 2.241], [9.291, 3.261, 12.461], [6.379, 12.362, 13.052], [2.594, 8.686, 6.063], [12.546, 6.135, 8.668], [5.387, 7.106, 4.028], [13.278, 6.251, 5.664], [12.409, 9.331, 6.753], [6.639, 3.207, 3.71], [7.987, 14.374, 4.068], [3.406, 11.131, 12.285], [2.786, 12.521, 2.445], [14.114, 3.156, 3.051], [1.298, 0.252, 11.224], [4.434, 5.515, 5.595]], "Se": [[2.284, 6.231, 6.12], [8.375, 12.225, 0.001], [3.365, 8.883, 8.585], [0.798, 2.292, 1.143], [8.428, 3.565, 5.222], [11.774, 2.881, 2.797], [4.405, 6.787, 12.536], [3.156, 12.505, 10.349], [0.262, 2.459, 11.892], [2.183, 1.301, 9.044], [8.754, 5.514, 13.042], [3.059, 0.013, 3.703], [1.651, 13.043, 0.47], [5.742, 5.455, 7.613], [7.019, 12.341, 4.834], [4.71, 9.167, 4.877], [7.722, 7.068, 4.452], [8.549, 5.832, 9.134], [13.619, 11.623, 6.873], [8.378, 8.947, 6.939], [6.694, 13.834, 11.129], [6.348, 1.025, 2.785], [14.134, 7.764, 7.73], [9.47, 2.885, 10.173], [7.215, 4.447, 1.706], [12.656, 10.531, 10.428], [11.056, 6.233, 6.835], [6.434, 11.261, 8.714], [3.421, 12.434, 6.645], [4.468, 3.311, 4.724], [7.832, 1.909, 13.796], [13.151, 8.589, 4.451], [4.912, 11.932, 1.628], [11.414, 2.481, 13.218], [3.928, 4.477, 1.084], [9.847, 14.043, 2.638], [13.015, 9.461, 0.916], [9.862, 10.211, 2.883], [13.911, 13.812, 9.662], [2.596, 4.988, 9.774]], "Te": [[0.742, 5.641, 13.154], [10.848, 6.179, 2.148], [10.099, 12.171, 7.723], [11.205, 9.335, 13.598], [1.343, 10.724, 3.656], [7.169, 0.646, 7.88], [11.206, 1.015, 6.342], [1.288, 9.641, 12.267], [0.455, 2.257, 5.39], [8.815, 9.16, 10.967], [10.1, 13.758, 11.091], [5.885, 3.493, 10.853], [0.246, 5.658, 2.828], [13.06, 13.317, 13.662], [13.465, 3.758, 8.203], [13.417, 13.536, 3.001], [12.14, 6.588, 11.165], [2.701, 8.325, 1.446], [3.902, 0.932, 13.658], [5.715, 9.978, 12.094], [7.145, 8.162, 0.488]]}}, "structure_relaxed_by_dft": {"cubic_cell_side_angstrom": 14.524, "positions_angstrom": {"Ge": [[12.437, 12.813, 11.28], [9.607, 6.65, 11.067], [0.976, 3.196, 9.722], [5.1, 7.163, 9.446], [7.431, 8.049, 8.858], [10.296, 9.583, 8.499], [3.39, 4.437, 12.124], [1.678, 4.671, 0.962], [2.442, 7.614, 13.402], [1.184, 12.168, 5.838], [6.037, 1.341, 12.322], [10.663, 0.068, 13.86], [11.479, 8.646, 2.577], [4.037, 11.176, 8.62], [0.165, 11.379, 9.296], [8.727, 1.315, 5.991], [8.886, 10.053, 0.683], [7.607, 12.644, 7.222], [0.86, 14.308, 4.637], [4.041, 12.887, 14.169], [11.673, 0.702, 3.812], [4.738, 6.952, 1.817], [4.242, 3.365, 8.567], [11.77, 1.631, 10.919], [8.3, 6.442, 2.21], [9.399, 3.277, 12.392], [6.277, 12.344, 13.026], [2.596, 8.77, 6.129], [12.596, 6.192, 8.65], [5.494, 7.236, 4.2], [13.221, 6.335, 5.592], [12.29, 9.329, 6.705], [6.701, 3.182, 3.74], [8.04, 14.41, 4.129], [3.312, 11.164, 12.355], [2.855, 12.497, 2.519], [14.315, 3.124, 3.091], [1.246, 0.227, 11.177], [4.467, 5.546, 5.598]], "Se": [[2.312, 6.296, 6.037], [8.223, 12.254, 0.03], [3.349, 8.857, 8.673], [1.125, 2.366, 1.233], [8.478, 3.556, 5.252], [11.997, 2.792, 2.707], [4.419, 6.713, 12.473], [3.071, 12.509, 10.354], [0.286, 2.497, 11.838], [2.172, 1.293, 8.982], [8.828, 5.507, 13.012], [3.063, 14.473, 3.794], [1.719, 13.011, 0.542], [5.761, 5.412, 7.597], [7.135, 12.332, 4.873], [4.755, 9.297, 4.978], [7.851, 7.129, 4.412], [8.555, 5.859, 9.134], [13.637, 11.557, 6.908], [8.434, 9.018, 6.946], [6.599, 13.86, 11.172], [6.37, 1.002, 2.846], [14.133, 7.803, 7.608], [9.822, 3.022, 10.121], [7.309, 4.328, 1.7], [12.621, 10.581, 10.519], [11.032, 6.351, 6.868], [6.416, 11.294, 8.817], [3.485, 12.325, 6.616], [4.494, 3.374, 4.656], [7.935, 1.889, 13.678], [13.116, 8.672, 4.36], [5.0, 11.97, 1.714], [11.478, 2.536, 13.315], [4.082, 4.74, 1.119], [9.871, 14.208, 2.627], [12.807, 9.605, 0.873], [9.652, 10.148, 2.944], [13.889, 13.843, 9.623], [2.571, 5.024, 9.732]], "Te": [[0.747, 5.647, 13.226], [10.871, 6.189, 2.05], [10.067, 12.197, 7.975], [10.934, 9.324, 13.673], [1.304, 10.741, 3.659], [7.195, 0.616, 7.932], [11.271, 1.054, 6.361], [1.23, 9.554, 12.219], [0.507, 2.195, 5.473], [8.796, 9.141, 11.018], [10.072, 13.847, 11.248], [5.898, 3.475, 10.805], [0.259, 5.683, 2.883], [13.211, 13.514, 13.607], [13.497, 3.812, 8.122], [13.449, 13.478, 3.104], [12.221, 6.626, 11.158], [2.775, 8.521, 1.314], [4.02, 0.996, 13.888], [5.648, 9.984, 12.098], [7.086, 7.969, 0.387]]}}, "run_times": ["melt and quench on a learned NEP in LAMMPS, and an anneal on PET-MAD-S 1.6, 6 runs (100 atoms): 1,011 to 1,357 s each on 4 vCPUs (AMD EPYC, Intel Xeon).", "r²SCAN+rVV10 relaxation in VASP, 6 runs (100 atoms): 500 to 824 s each on 16 vCPUs (AMD EPYC, Intel Xeon).", "r²SCAN response to a field in VASP, 4 runs (100 atoms): 1,568 to 3,337 s each on 16 vCPUs (AMD EPYC, Intel Xeon).", "r²SCAN+rVV10 force constants in VASP, 4 runs (100 atoms): 409 to 766 s each on 16 vCPUs (AMD EPYC, Intel Xeon).", "r²SCAN+rVV10 elastic constants in VASP, 6 runs (100 atoms): 538 to 846 s each on 16 vCPUs (AMD EPYC, Intel Xeon).", "HSE06 levels in VASP, 4 runs (100 atoms): 243 to 286 s each on 16 vCPUs (AMD EPYC).", "r²SCAN optical spectrum in VASP, 4 runs (100 atoms): 351 to 716 s each on 16 vCPUs (AMD EPYC, Intel Xeon)."]}